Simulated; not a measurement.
{"formula": "V5Mn4Rh", "space_group": "P4/mmm", "property": "orbital make-up of the electronic states", "method": {"name": "r²SCAN, with Löwdin's projections of the states", "program": "our DFT code", "known_error": "In our tests on 61 crystals, our DFT code and VASP agreed within 0.05 eV on a centre and 1 point on a share nine times in ten, but another choice of orbitals often changes a share by 10 to 60% of itself, and typically moves a centre by 0.1 eV, or by 0.3 for an early metal's d and 0.7 for a metal's p."}, "notes": ["Our DFT code projects the states on free atoms' orbitals, made orthogonal by Löwdin's method, and our own script averages over energy, so counts and shares are approximate.", "A shell's centre is the mean energy of the middle 80% of its filled states, over all its element's atoms, and its marks are the means around their 10% and 90% points. Its count includes its share of the bonds, so a formally empty shell has one too.", "Energies are from the Fermi level, and states are counted down to −12 eV, or −17 for V 3d. A shell may have gaps between its marks, so its centre is a mean and needn't be a level. Weight in a distant band can pull a mark far out, and the centre too.", "Densities of states are of both spins, and are converged to about 5%, except beside narrow peaks and in dips. Those at the Fermi level are averaged over about 0.1 eV, so beside a steep edge they take in its tail.", "The rest of the states lies in shells that aren't named, such as most elements' outer s, or in no orbital, as between the atoms. Most metals' empty p shells aren't projected on, so their neighbours' counts and shares take in part of that weight.", "The remaining notes are on the crystal's structure and ground state.", "r²SCAN can give a metal moments that are too large, or that the real one lacks, and can choose the wrong order.", "r²SCAN's large moments on V made several metals' volumes over 5% too large in our tests."], "structure": {"cell": {"a": 2.981, "c": 15.083}, "sites": [["V", "1a", 0, 0, 0], ["V", "2g", 0, 0, 0.1981], ["V", "2g", 0, 0, 0.3948], ["Mn", "2h", 0.5, 0.5, 0.0987], ["Mn", "2h", 0.5, 0.5, 0.2957], ["Rh", "1d", 0.5, 0.5, 0.5]], "relaxed_in": "r²SCAN", "starting_structure": "a calculated one from the Alexandria database"}, "values": {"filled_shells": {"V 3d": {"electrons_per_atom": 3.9, "centre_eV": -2.06, "lower_mark_eV": -4.0, "upper_mark_eV": -0.5}, "Mn 3d": {"electrons_per_atom": 5.8, "centre_eV": -2.58, "lower_mark_eV": -3.8, "upper_mark_eV": -1.2}, "Rh 4d": {"electrons_per_atom": 8.3, "centre_eV": -3.58, "lower_mark_eV": -5.0, "upper_mark_eV": -1.6}}, "states_at_the_fermi_level_per_eV_per_atom": 0.59, "mean_states_per_eV_per_atom_in_ranges_from_the_fermi_level": {"−1.5 to 0 eV": 0.9, "−0.3 to 0 eV": 0.58, "0 to 0.3 eV": 0.63, "0 to 1.5 eV": 0.94}, "shares_at_the_fermi_level_percent": {"V 3d": 52, "Mn 3d": 24, "Rh 4d": 7, "the rest": 17}, "states_at_the_fermi_level_per_eV_per_atom_of_its_element": {"V 3d": 0.62, "Mn 3d": 0.36, "Rh 4d": 0.43}}, "ground_state": {"method": "r²SCAN", "program": "our DFT code", "energy_above_hull_meV_per_atom": 35, "magnetic_order": "ferrimagnetic"}, "notes_on_the_results": {"notes": ["Within 1.5 eV of the Fermi level the density of states, per eV and atom and averaged over about 0.1 eV, is highest (1.84) at the upper end of that range. Within 1.5 eV of the Fermi level it is lowest (0.57) at −0.15 eV."]}, "run_times": {"this_property": ["Our DFT code, r²SCAN single point with density of states (10 atoms, 432 k-points, 2,420-point k-mesh for the density of states, spin-polarised): 37 s on 16 vCPUs (AMD EPYC)."]}}